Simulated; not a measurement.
{"formula": "SnGe6Se8", "space_group": "R-3", "property": "refractive index and optical absorption", "method": {"name": "r²SCAN+rVV10 by independent particles, moved to HSE06's gap, without excitons, local fields, phonons or spin–orbit coupling", "program": "dft", "known_error": "In our tests on 54 crystals with direct gaps over 1.2 eV, it missed the refractive index measured below the gap by 3% on average, while Abbe numbers were about a quarter too high, and absorption near the edge was often only half the measured."}, "notes": ["Local fields would lower the index and the absorption most for light polarised perpendicular to its layers. In our tests on four layered semiconductors, that index less the one within the layers was 0.2 to 0.6 too high, so a large birefringence may be half the real one, and a small one many times too small or of the wrong sign.", "Coordinates of k are in the reciprocal axes of the conventional cell."], "caution": "The crystal's structure or ground state is in some doubt; see the notes after the results.", "values": {"refractive_index_at_long_wavelengths": 3.51, "electronic_permittivity": 12.3, "refractive_index_at_589_nm": 4.49, "refractive_index_at_589_nm_by_polarisation": {"across c": 4.93, "along c": 3.46}, "birefringence_at_long_wavelengths": 0.549, "birefringence_at_589_nm": 1.475, "abbe_number": null, "onset_of_direct_absorption_at_1_per_μm_eV": 1.02, "onset_above_band_gap_eV": 0.15, "onset_of_direct_absorption_at_10_per_μm_eV": 1.48, "direct_absorption_at_589_nm_per_μm": 21, "efficiency_of_an_ideal_solar_cell_0.5_μm_thick_by_direct_absorption_percent": 25.0}, "structure": {"cell": {"a": 9.189, "c": 15.942}, "sites": [["Sn", "3a", 0, 0, 0], ["Ge", "18f", 0.0042, 0.2418, 0.3624], ["Se", "6c", 0, 0, 0.2829], ["Se", "18f", 0.0356, 0.7709, 0.0926]], "relaxed_in": "r²SCAN+rVV10", "starting_structure": "a calculated one from the Alexandria database"}, "ground_state": {"method": "r²SCAN+rVV10", "program": "dft", "energy_above_hull_meV_per_atom": 85, "magnetic_order": "none"}, "notes_on_the_results": {"notes": ["Every transition is moved up by 0.30 eV, which makes the least direct gap 0.95 eV, as in HSE06. The band gap in HSE06 is 0.87 eV, and without phonons nothing is absorbed between the two.", "The transition across r²SCAN+rVV10's least direct gap, at the zone-boundary point k = (0, 0, 1.5), is weak: its Kane energy 2|p|²/m is 0.21 eV, as a mean over polarisations (0.00 across c and 0.62 along c). The first transition at that point whose mean Kane energy is 1 eV or more lies 2.60 eV higher.", "Some polarisation reaches 1 per μm at 0.95 eV, and at 1.16 eV all of them do, a spread of 0.20 eV. By axis, it is first reached at 1.16 eV across c and 0.95 eV along c.", "Up to 8 eV, the mean ε₂, smoothed by 0.1 eV, has peaks of 5.6 at 1.6 eV, 13 at 2.6 eV and 14 at 4.3 eV.", "Light of 589 nm lies above the direct gap, so the index there is the real part of a complex one, which we haven't tested and which can change fast with the wavelength. The mean index doesn't rise from 656 nm to 486, where it is 3.97 and 3.93, so it has no Abbe number.", "Sunlight (AM1.5G) offers 52.1 mA/cm² above the band gap of 0.87 eV, of which a film 500 nm thick on a mirror, with no reflection at its front, absorbs 46.7 by direct transitions. With only the radiative loss of a perfect absorber with that gap, a film's efficiency would be 25.0%.", "The onsets share the error of HSE06's gap. In our tests on 27 semiconductors to which it gave under 1 eV, HSE06 missed the measured gap by 0.2 eV on average.", "The remaining notes are on the crystal's structure and ground state.", "At its size, the gap in r²SCAN+rVV10 is typically 20 to 40% too narrow, by our tests, and can be under half the real one."]}, "run_times": {"this_property": ["HSE06 single point with band energies (15 atoms, 50 k-points, bands at 4 k-points): 90 s on 16 vCPUs (Intel Xeon).", "r²SCAN+rVV10 single point with independent-particle optics (15 atoms, 80 k-points, 184 bands, k·p interpolation between the k-points): 2.4 min on 4 vCPUs (Intel Xeon).", "r²SCAN+rVV10 single point with independent-particle optics (15 atoms, 80 k-points, 1 k-point for the optics, 23 empty bands): 63 s on 4 vCPUs (Intel Xeon).", "Together these used 38 vCPU-minutes."]}}